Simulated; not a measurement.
{"formula": "LiMg4V3O12", "space_group": "I-42d", "property": "refractive index and optical absorption", "method": {"name": "r²SCAN by independent particles, moved to HSE06's gap, without excitons, local fields, phonons or spin–orbit coupling", "program": "dft", "known_error": "In our tests on 54 crystals with direct gaps over 1.2 eV, it missed the refractive index measured below the gap by 3% on average, while Abbe numbers were about a quarter too high, and absorption near the edge was often only half the measured."}, "notes": ["The onsets share the error of HSE06's gap. In our tests on 35 oxides of early transition metals to which it gave over 4 eV, HSE06's gap was always wider than the measured one, mostly an edge of absorption, by 1.0 eV on average.", "Coordinates of k are in the reciprocal axes of the conventional cell.", "The remaining notes are on the crystal's structure and ground state.", "In a chromate or an alkali metal's vanadate, the gap in r²SCAN can be too wide, as four were by 15 to 23% in our tests."], "values": {"refractive_index_at_long_wavelengths": 1.96, "electronic_permittivity": 3.84, "refractive_index_at_589_nm": 2.01, "refractive_index_at_589_nm_by_polarisation": {"across c": 2.04, "along c": 1.96}, "birefringence_at_long_wavelengths": 0.07, "birefringence_at_589_nm": 0.077, "abbe_number": 27, "onset_of_direct_absorption_at_1_per_μm_eV": 4.98, "onset_above_band_gap_eV": 0.05, "onset_of_direct_absorption_at_10_per_μm_eV": 5.12, "direct_absorption_at_589_nm_per_μm": 0, "efficiency_of_an_ideal_solar_cell_0.5_μm_thick_by_direct_absorption_percent": 0.0}, "structure": {"cell": {"a": 6.856, "c": 18.85}, "sites": [["Li", "4a", 0, 0, 0], ["Mg", "8c", 0, 0, 0.275], ["Mg", "8d", 0.2572, 0.25, 0.125], ["V", "4b", 0, 0, 0.5], ["V", "8d", 0.851, 0.25, 0.125], ["O", "16e", 0.0103, 0.2117, 0.1942], ["O", "16e", 0.042, 0.2284, 0.3517], ["O", "16e", 0.0524, 0.2093, 0.5455]], "relaxed_in": "r²SCAN", "starting_structure": "a measured one from the Crystallography Open Database"}, "ground_state": {"method": "r²SCAN", "program": "dft", "energy_above_hull_meV_per_atom": 5, "magnetic_order": "none"}, "notes_on_the_results": {"notes": ["Every transition is moved up by 1.27 eV, which makes the least direct gap 4.98 eV, as in HSE06. The band gap in HSE06 is 4.93 eV, and without phonons nothing is absorbed between the two.", "The transition across r²SCAN's least direct gap, at a point near k = (0.43, 0, 0.11), is forbidden or nearly so: its Kane energy 2|p|²/m is under 0.01 eV. The first transition at that point whose mean Kane energy is 1 eV or more lies 0.85 eV higher.", "The polarisations' onsets lie close together: their spread, from where one reaches 1 per μm to where all do, is 0.01 eV.", "Up to 12 eV, the mean ε₂, smoothed by 0.1 eV, has peaks of 5.5 at 5.8 eV and 6.2 at 8.4 eV."]}, "run_times": {"this_property": ["HSE06 single point with band energies (40 atoms, 16 k-points, bands at 3 k-points): 46 s on 16 vCPUs (AMD EPYC).", "r²SCAN single point with independent-particle optics (40 atoms, 32 k-points, 287 bands, k·p interpolation between the k-points): 2.4 min on 4 vCPUs (AMD EPYC).", "r²SCAN single point with independent-particle optics (40 atoms, 32 k-points, 1 k-point for the optics, 93 empty bands): 57 s on 4 vCPUs (AMD EPYC).", "Together these used 26 vCPU-minutes."]}}